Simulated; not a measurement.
{"formula": "Hf2Ga2Al", "space_group": "C2/m", "property": "Bader charges", "method": {"name": "r²SCAN, with Bader's analysis of the density", "program": "our DFT code", "known_error": "In our tests on over 100 crystals, our DFT code's and VASP's mean charges of an element differed by 0.01 e in the median, and by about 0.3 e at most, in perchlorates, where our DFT code's match a calculation with all the electrons."}, "notes": ["Sites are numbered by element in the order of the structure's list, and are given only where an element's atoms differ by 0.05 e or more.", "A Bader charge is not an oxidation state: in a salt it's usually smaller, and in an alloy it also counts how the atoms share the space.", "Our own script averages the atoms' charges, and gives any maximum of the density on a bond between two like atoms of a non-metal or metalloid to those atoms.", "Electrons between the atoms, as in an electride, count as an atom's unless the density has a maximum there.", "The values leave out spin–orbit coupling."], "values": {"mean_charges_e": {"Hf": 1.28, "Ga": -1.64, "Al": 0.72}, "charges_of_unlike_sites_e": {"Ga1": -1.7, "Ga2": -1.59}, "mean_basin_volumes_Å3": {"Hf": 16.2, "Ga": 22.1, "Al": 11.9}}, "structure": {"cell": {"a": 10.269, "b": 3.933, "c": 9.745, "beta": 115.94}, "sites": [["Hf", "4i", 0.0132, 0, 0.1815], ["Hf", "4i", 0.1921, 0, 0.6093], ["Ga", "4i", 0.3642, 0, 0.9396], ["Ga", "4i", 0.4611, 0, 0.6031], ["Al", "4i", 0.2936, 0, 0.1693]], "relaxed_in": "r²SCAN", "starting_structure": "a calculated one from the Alexandria database"}, "ground_state": {"method": "r²SCAN", "program": "our DFT code", "energy_above_hull_meV_per_atom": 32, "magnetic_order": "none"}, "notes_on_the_results": {"notes": ["The remaining notes are on the crystal's structure and ground state.", "The crystal lies 32 meV per atom above another structure of this formula, one from OQMD in space group Fdd2."]}, "run_times": {"this_property": ["Our DFT code, r²SCAN single point with Bader charges (10 atoms, 540 k-points): 19 s on 16 vCPUs (Intel Xeon)."]}}